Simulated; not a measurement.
{"formula": "MnNi2Zn", "space_group": "Fm-3m", "property": "magnetic moments under pressure", "method": {"name": "r²SCAN, from cells of slightly less and more volume with the shape and atoms relaxed, at 0 K", "program": "dft", "known_error": "In our tests of r²SCAN on three strongly magnetic metals, the net moment's fall with pressure was within 12% of the measured one in two of them, but three times too small in YFe₂, and in 29 crystals whose d ln m/d ln V was 1 or more, another meta-GGA found no magnetic order in half, and typically differed by a factor of two in the rest."}, "notes": ["The remaining notes are on the crystal's structure and ground state.", "r²SCAN can give a metal moments that are too large, or that the real one lacks, and can choose the wrong order."], "structure": {"cell": {"a": 5.751}, "sites": [["Mn", "4a", 0, 0, 0], ["Ni", "8c", 0.25, 0.25, 0.25], ["Zn", "4b", 0.5, 0.5, 0.5]], "relaxed_in": "r²SCAN", "starting_structure": "a calculated one from the Materials Project"}, "values": {"log_moment_slope_with_log_volume": 0.42, "hydrostatic_bulk_modulus_GPa": 162}, "ground_state": {"method": "r²SCAN", "program": "dft", "energy_above_hull_meV_per_atom": 0, "magnetic_order": "ferromagnetic"}, "notes_on_the_results": {"notes": ["With 2% less and more volume (steps of 0.02 in ln V), and the shape and atoms relaxed, in the same magnetic order, the pressure changes by +3.39 and −3.08 GPa, which is a bulk modulus of 162 GPa.", "The integral of the spin density's size, which is 1.40 μB per atom, changes by −0.86% when squeezed and by +0.82% when stretched, so d ln m/d ln V is 0.42. The net moment changes by −0.028 and +0.025 μB per formula unit."]}, "run_times": {"this_property": ["r²SCAN relaxation in a fixed cell, 3 runs (4 atoms, 16×16×16 k-mesh, spin-polarised, 1 step): 8 s each on 16 vCPUs (AMD EPYC), summing to 24 s."]}}